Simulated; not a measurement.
{"material": "amorphous SiO₂/largely crystalline HfO₂ with an oxide layer of 50% Lu and 50% Tl", "family": "dipole layers between amorphous silica and largely crystalline hafnia", "design": {"dopant": "Tl", "codopant": "Lu", "share": 50}, "added_cations_1e14_per_cm2": {"Lu": 3.63, "Tl": 3.63}, "method": "Learned potentials made this structure. NEP89 quenched the two films, and PET-MAD relaxed them, and then, with every mass set to 25 u, melted the middle of the stack at 5000 K, held it at 3200 K for 4.5 ps, cooled it to 1400 K in 9 ps and then to 100 K, and relaxed it. r²SCAN at 500 eV (PAW, Γ point, dipole correction) then relaxed it for up to 12 steps, towards 0.12 eV/Å. Atoms tagged 0 stayed where the potentials put them, and those tagged 2 moved as one body. The undoped stacks' and crystalline oxides' values were calculated beforehand in the DFT code, with the same PAW files. A threshold shift is the vacuum step of a blank, which is the same stack with a layer of HfO₂, less this stack's.", "check_against_measurements": "This method missed its check: for six elements, differences between mean shifts were 0.32 V off, where 0.25 was allowed and predicting no change gives 0.44. That supports a large change's direction, and not its size. The other quantities are unchecked. No measured shift was compared for Lu. No measured shift was compared for Tl.", "limits": "There is no silicon channel, gate metal or fixed charge, and the layer was put at the interface by hand. The potentials have no explicit long-range electrostatics. PET-MAD's energies favour large dipoles more than r²SCAN's do, so it probably exaggerates differences between layers. The slab's free faces can set its gap. The melt's height is fixed by an assumed volume for each oxide, which the added thickness mostly repeats.", "note": "This is one small glass. Its step scatters from glass to glass by 0.6 to 1.2 V, depending on the layer, so only the mean of many is a prediction. A state's shares are as the DFT code divides it among the atoms, and another division would give other shares.", "zero_of_the_shifts": "The blank only adds HfO₂ to HfO₂, which should shift nothing, yet its vacuum step lies 0.26 ± 0.05 V from that of the stack with no layer, for an unknown cause. So the zero of these shifts is unsure by about that much, and those from the blank were mostly more negative than the measured ones.", "threshold_shift_of_all_cells_V": {"mean": -0.734, "standard_error": 0.084, "cells": 125, "mean_from_the_stack_with_no_layer": -0.454}, "r2SCAN": {"vacuum_step_hafnia_less_silica_eV": 0.735, "slab_gap_eV": 3.078, "highest_filled_state_shares": {"O": 0.89, "Si": 0.0, "Hf": 0.04, "Tl": 0.05, "Lu": 0.01}, "lowest_empty_state_shares": {"O": 0.61, "Si": 0.34, "Hf": 0.0, "Tl": 0.04, "Lu": 0.01}, "threshold_shift_V": -2.375, "largest_force_left_eV_per_angstrom": 0.109, "dopants": {"Lu": {"effective_coordination_number": 5.29, "oxygen_bond_angstrom": 2.204, "share_of_its_oxygens_on_Si": 0.18, "share_of_its_oxygens_on_Hf": 0.82}, "Tl": {"effective_coordination_number": 3.49, "oxygen_bond_angstrom": 2.617, "share_of_its_oxygens_on_Si": 0.5, "share_of_its_oxygens_on_Hf": 0.64}}, "Si_O_Si_bridges": 44, "oxygens_on_one_Si": 7, "O_O_bonds": 0}, "HSE06_on_that_structure": {"vacuum_step_hafnia_less_silica_eV": 0.747, "slab_gap_eV": 3.969}, "structure_from_the_learned_potentials": {"cell_angstrom": [10.5, 10.5, 29.0], "elements": "O O Si O Si O Si O O O O Si O Si O O Si O O O O O O Si O O O O Si O O O Si Si Si O O Si O O Si O Si O O Si Si O O Si O Si Si O Si Si O O O O O O O O O O O Si O O Si Si O O Hf Hf O O O Hf Hf O O O O Hf Hf O Hf O Hf Hf O O O O O O O Hf Hf O O O O O O O O O Hf Hf O O O Hf Hf O O Hf O Hf O O O O Hf O Hf Hf O Hf Hf O O O O O Hf O Hf O O O O Tl Tl Lu Lu O O Tl Tl Lu Lu O O O O O", "tags": "0000110011101101010100000011000010000101101100111010111101000110010010101112212211121221222121112122111121111221121212222122211122211222121212211111111111111111", "positions_angstrom": [[2.664, 7.051, 7.395], [5.564, 3.476, 7.867], [6.219, 0.589, 6.897], [2.446, 10.055, 8.807], [5.484, 7.095, 10.722], [7.876, 10.08, 10.094], [6.163, 3.412, 6.366], [1.375, 8.033, 5.362], [9.046, 0.184, 12.315], [6.85, 6.731, 10.0], [9.525, 8.36, 11.487], [8.824, 4.387, 7.184], [6.537, 4.096, 11.708], [5.52, 2.871, 11.349], [7.292, 1.156, 8.009], [0.586, 6.215, 11.878], [5.41, 6.345, 5.873], [4.183, 7.04, 9.782], [6.736, 7.254, 5.563], [0.014, 10.258, 9.971], [0.376, 8.959, 7.614], [8.032, 5.595, 7.864], [9.531, 3.603, 8.424], [0.558, 3.048, 8.446], [3.46, 4.846, 8.445], [6.916, 9.828, 6.162], [2.661, 3.857, 13.345], [6.238, 1.658, 10.504], [0.179, 8.973, 6.016], [4.008, 6.889, 5.179], [3.392, 2.081, 8.467], [5.607, 4.732, 5.549], [3.68, 2.721, 13.866], [7.649, 8.38, 6.354], [3.836, 6.4, 8.322], [9.908, 4.815, 6.044], [5.872, 1.86, 5.9], [9.26, 9.853, 10.946], [5.21, 6.528, 7.471], [1.191, 7.981, 9.96], [9.862, 2.915, 10.868], [7.77, 8.082, 7.965], [7.885, 4.149, 12.614], [9.481, 6.654, 9.644], [9.162, 8.438, 5.717], [3.307, 0.58, 7.844], [8.066, 6.803, 8.903], [10.469, 2.32, 12.303], [4.448, 3.194, 15.256], [0.934, 4.253, 5.938], [5.378, 7.504, 12.184], [4.21, 3.451, 8.73], [7.491, 1.104, 9.637], [8.0, 2.56, 13.127], [1.019, 9.321, 9.059], [9.273, 1.528, 13.156], [0.987, 2.714, 5.317], [4.472, 3.529, 10.321], [1.383, 4.032, 7.468], [1.86, 5.415, 5.305], [4.829, 0.07, 7.593], [0.773, 3.072, 10.051], [8.777, 1.962, 10.181], [2.594, 0.757, 6.389], [7.766, 3.491, 6.385], [9.174, 4.255, 11.517], [0.278, 0.039, 5.509], [2.464, 6.873, 5.775], [9.647, 1.124, 14.635], [0.528, 1.597, 7.698], [0.004, 7.215, 10.807], [1.073, 1.298, 6.168], [10.103, 6.579, 16.174], [10.107, 4.071, 14.769], [8.949, 5.267, 19.659], [2.483, 8.71, 23.401], [1.013, 8.713, 22.007], [9.97, 1.884, 18.114], [8.984, 8.721, 21.8], [2.485, 1.708, 23.4], [8.706, 8.746, 19.665], [10.102, 0.04, 20.1], [10.147, 7.07, 20.084], [1.338, 10.461, 23.821], [7.738, 3.573, 19.722], [2.484, 5.206, 23.398], [10.401, 3.459, 22.285], [7.634, 6.979, 19.677], [7.738, 5.212, 23.385], [3.782, 6.959, 23.77], [5.147, 6.961, 22.295], [3.74, 1.954, 19.697], [3.781, 10.459, 23.776], [5.102, 3.413, 20.086], [3.24, 3.686, 18.065], [4.802, 2.343, 12.687], [8.984, 1.711, 21.803], [7.245, 1.514, 18.146], [1.016, 5.209, 22.002], [5.145, 10.46, 22.297], [3.836, 5.094, 19.619], [2.436, 3.587, 20.293], [4.635, 10.457, 20.111], [4.861, 6.878, 20.229], [3.73, 8.714, 21.815], [9.933, 8.871, 18.046], [1.1, 0.568, 16.4], [6.988, 6.78, 15.972], [8.13, 3.37, 16.301], [6.26, 8.712, 22.001], [5.148, 3.46, 22.294], [1.121, 3.386, 18.767], [10.149, 3.354, 20.232], [6.262, 1.709, 22.008], [2.024, 1.416, 18.803], [10.403, 6.961, 22.283], [3.625, 8.384, 19.603], [9.035, 6.964, 23.753], [6.591, 10.458, 23.819], [7.737, 8.712, 23.386], [8.988, 5.212, 21.8], [6.506, 7.038, 17.916], [1.337, 3.461, 23.821], [9.033, 10.463, 23.763], [3.734, 1.707, 21.814], [4.915, 8.59, 18.117], [0.659, 10.458, 18.256], [2.017, 9.058, 18.605], [7.739, 1.709, 23.39], [10.399, 10.463, 22.288], [3.782, 3.456, 23.77], [6.089, 10.4, 18.597], [8.64, 1.728, 19.713], [6.262, 5.212, 22.0], [6.592, 3.464, 23.816], [1.34, 6.958, 23.816], [0.065, 5.075, 18.424], [9.032, 3.462, 23.756], [8.602, 5.45, 15.786], [3.734, 5.206, 21.814], [9.993, 2.489, 16.089], [1.016, 1.712, 22.006], [6.593, 6.962, 23.814], [7.37, 8.946, 18.017], [5.239, 5.403, 18.051], [6.453, 1.495, 15.275], [1.427, 9.907, 14.32], [0.744, 4.521, 13.108], [2.943, 1.918, 16.573], [4.656, 1.336, 17.88], [2.956, 1.373, 14.409], [7.128, 8.182, 13.972], [3.436, 5.392, 16.114], [6.563, 3.598, 18.004], [0.675, 7.11, 18.04], [1.24, 3.24, 16.663], [7.923, 5.375, 17.821], [7.493, 10.445, 20.098], [7.947, 5.294, 13.699], [2.604, 6.591, 19.009]]}, "structure_after_r2SCAN": {"cell_angstrom": [10.5, 10.5, 29.0], "elements": "O O Si O Si O Si O O O O Si O Si O O Si O O O O O O Si O O O O Si O O O Si Si Si O O Si O O Si O Si O O Si Si O O Si O Si Si O Si Si O O O O O O O O O O O Si O O Si Si O O Hf Hf O O O Hf Hf O O O O Hf Hf O Hf O Hf Hf O O O O O O O Hf Hf O O O O O O O O O Hf Hf O O O Hf Hf O O Hf O Hf O O O O Hf O Hf Hf O Hf Hf O O O O O Hf O Hf O O O O Tl Tl Lu Lu O O Tl Tl Lu Lu O O O O O", "tags": "0000110011101101010100000011000010000101101100111010111101000110010010101112212211121221222121112122111121111221121212222122211122211222121212211111111111111111", "positions_angstrom": [[2.664, 7.051, 7.395], [5.564, 3.476, 7.867], [6.219, 0.589, 6.897], [2.446, 10.055, 8.807], [5.484, 7.04, 10.748], [7.928, 10.018, 10.064], [6.163, 3.412, 6.366], [1.375, 8.033, 5.362], [9.061, 0.116, 12.297], [6.848, 6.727, 9.988], [9.587, 8.285, 11.472], [8.824, 4.387, 7.184], [6.64, 4.008, 11.74], [5.604, 2.82, 11.32], [7.292, 1.156, 8.009], [0.665, 6.107, 11.767], [5.41, 6.345, 5.873], [4.201, 7.037, 9.772], [6.736, 7.254, 5.563], [0.05, 10.207, 9.99], [0.376, 8.959, 7.614], [8.032, 5.595, 7.864], [9.531, 3.603, 8.424], [0.558, 3.048, 8.446], [3.46, 4.846, 8.445], [6.916, 9.828, 6.162], [2.831, 3.717, 13.265], [6.307, 1.623, 10.454], [0.179, 8.973, 6.016], [4.008, 6.889, 5.179], [3.392, 2.081, 8.467], [5.607, 4.732, 5.549], [3.833, 2.573, 13.81], [7.649, 8.38, 6.354], [3.836, 6.4, 8.322], [9.908, 4.815, 6.044], [5.872, 1.86, 5.9], [9.29, 9.778, 10.951], [5.21, 6.528, 7.471], [1.23, 7.925, 9.905], [9.932, 2.819, 10.879], [7.77, 8.082, 7.965], [8.001, 4.046, 12.635], [9.501, 6.638, 9.6], [9.162, 8.438, 5.717], [3.307, 0.58, 7.844], [8.066, 6.8, 8.909], [10.574, 2.184, 12.262], [4.658, 3.03, 15.161], [0.934, 4.253, 5.938], [5.394, 7.383, 12.223], [4.21, 3.451, 8.73], [7.559, 1.049, 9.626], [8.133, 2.465, 13.141], [1.036, 9.292, 9.062], [9.393, 1.426, 13.165], [0.987, 2.714, 5.317], [4.558, 3.523, 10.302], [1.383, 4.032, 7.468], [1.86, 5.415, 5.305], [4.829, 0.07, 7.593], [0.816, 3.044, 10.031], [8.867, 1.888, 10.128], [2.594, 0.757, 6.389], [7.766, 3.491, 6.385], [9.253, 4.154, 11.508], [0.278, 0.039, 5.509], [2.464, 6.873, 5.775], [9.845, 0.96, 14.595], [0.528, 1.597, 7.698], [0.052, 7.149, 10.764], [1.073, 1.298, 6.168], [10.444, 6.362, 16.135], [10.349, 3.855, 14.704], [9.332, 5.088, 19.639], [2.874, 8.532, 23.361], [1.404, 8.535, 21.968], [10.316, 1.712, 18.091], [9.375, 8.543, 21.76], [2.876, 1.53, 23.36], [9.083, 8.568, 19.639], [10.48, -0.135, 20.049], [10.535, 6.904, 20.037], [1.729, 10.283, 23.782], [8.121, 3.394, 19.725], [2.875, 5.028, 23.358], [10.792, 3.281, 22.245], [8.023, 6.798, 19.672], [8.129, 5.033, 23.345], [4.173, 6.781, 23.731], [5.538, 6.782, 22.255], [4.099, 1.771, 19.663], [4.172, 10.281, 23.736], [5.47, 3.229, 20.021], [3.585, 3.53, 18.0], [4.902, 2.188, 12.602], [9.375, 1.532, 21.763], [7.606, 1.332, 18.137], [1.407, 5.031, 21.962], [5.536, 10.282, 22.258], [4.192, 4.923, 19.58], [2.813, 3.401, 20.242], [4.996, 10.279, 20.067], [5.248, 6.702, 20.168], [4.121, 8.536, 21.775], [10.298, 8.699, 18.0], [1.333, 0.444, 16.339], [7.333, 6.617, 15.991], [8.46, 3.166, 16.299], [6.65, 8.533, 21.962], [5.539, 3.281, 22.255], [1.478, 3.215, 18.723], [10.535, 3.169, 20.193], [6.653, 1.53, 21.968], [2.392, 1.245, 18.731], [10.794, 6.782, 22.244], [3.987, 8.208, 19.568], [9.426, 6.785, 23.713], [6.982, 10.28, 23.78], [8.128, 8.534, 23.347], [9.378, 5.034, 21.76], [6.852, 6.861, 17.954], [1.728, 3.282, 23.782], [9.424, 10.285, 23.724], [4.125, 1.529, 21.774], [5.273, 8.404, 18.084], [1.009, 10.282, 18.219], [2.401, 8.909, 18.548], [8.13, 1.531, 23.351], [10.79, 10.285, 22.248], [4.173, 3.278, 23.731], [6.462, 10.217, 18.585], [9.01, 1.547, 19.7], [6.653, 5.033, 21.961], [6.983, 3.286, 23.776], [1.731, 6.78, 23.776], [0.435, 4.909, 18.399], [9.423, 3.284, 23.716], [8.914, 5.254, 15.806], [4.124, 5.028, 21.775], [10.333, 2.272, 16.078], [1.406, 1.533, 21.966], [6.984, 6.784, 23.775], [7.732, 8.759, 18.007], [5.579, 5.219, 18.006], [6.719, 1.329, 15.338], [1.603, 9.785, 14.258], [0.932, 4.435, 13.077], [3.266, 1.762, 16.537], [5.02, 1.174, 17.821], [3.098, 1.241, 14.351], [7.298, 7.936, 14.009], [3.817, 5.246, 16.09], [6.899, 3.409, 18.052], [1.046, 6.942, 18.009], [1.558, 3.087, 16.611], [8.269, 5.189, 17.822], [7.859, 10.261, 20.081], [8.124, 5.167, 13.734], [2.972, 6.428, 18.975]]}, "run_times": ["melt and quench of 2 cells with the learned potential PET-MAD, 64 runs (160 atoms): 1,968 to 5,215 s each on 4 vCPUs (AMD EPYC, Intel Xeon).", "r²SCAN relaxation, 125 runs (160 atoms): 128 to 1,288 s each on 16 vCPUs (AMD EPYC, Intel Xeon).", "HSE06 single point, 4 runs (160 atoms): 514 to 918 s each on 16 vCPUs (AMD EPYC, Intel Xeon)."]}